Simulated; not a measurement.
{"formula": "Zn2SnSe4", "space_group": "I-4", "property": "point defect", "of": {"defect": "Li on Zn's site", "site": ["Zn", "2a", 0, 0, 0]}, "method": {"name": "r²SCAN+rVV10 supercell at one k-point, searched from several starting structures in PBEsol, corrected for its size, and set against HSE06's band edges", "program": "VASP 6.6.1, with our DFT code for the band edges and the permittivity, and pydefect 0.10.1 for the correction", "known_error": "Twenty-four acceptors' levels were 0.26 eV from measured ones on average, and mostly too deep; formation energies were 0.5 eV off for Schottky and Frenkel pairs, nearly all in halides, and a like calculation of neutral oxygen vacancies was 0.8 eV off."}, "notes": ["Only the nearest neighbours are listed, so longer bonds may be left out.", "The remaining notes are on the crystal's structure and ground state.", "The gap in r²SCAN+rVV10 is typically 20 to 30% too narrow, by our tests.", "With spin–orbit coupling a gap in r²SCAN+rVV10 is usually too narrow, so it needn't be nearer the real one than the gap without."], "caution": "Some of these results are doubtful; see the notes after them.", "structure": {"cell": {"a": 5.586, "c": 11.244}, "sites": [["Zn", "2a", 0, 0, 0], ["Zn", "2c", 0, 0.5, 0.25], ["Sn", "2b", 0, 0, 0.5], ["Se", "8g", 0.2277, 0.2586, 0.8634]], "relaxed_in": "r²SCAN+rVV10", "starting_structure": "a calculated one from the Alexandria database"}, "values": {"host_band_gap_eV": 1.77, "stable_charges": [0, -1], "transition_levels": [{"charges": "0/-1", "above_valence_band_eV": 0.07, "below_conduction_band_eV": 1.7, "kind": "shallow acceptor"}], "formation_energy_with_fermi_level_at_valence_band_top_eV": {"0": 1.09, "-1": 1.16}, "formation_energy_with_fermi_level_in_mid_gap_eV": 0.28, "growth_for_these_energies": {"favours_the_defect": "most", "chemical_potentials_from_elements_at_0_K_eV": {"Li": -2.24, "Zn": -1.66}, "in_equilibrium_with": ["the phases into which the crystal would decompose, in its place", "elemental Se", "solid SnSe₂ from the Materials Project", "solid ZnSe from the Materials Project", "solid Li₂ZnSnSe₄"]}}, "ground_state": {"method": "r²SCAN+rVV10", "program": "our DFT code", "energy_above_hull_meV_per_atom": 27, "magnetic_order": "none"}, "notes_on_the_results": {"notes": ["Charges from +1 to −1 were calculated, in a supercell of 56 atoms whose images lie 11.2 Å apart. There, at one mean-value k-point, away from Γ, VASP relaxed nine defect structures with PBEsol, and then, with r²SCAN+rVV10, the best at each charge that the defect held. A relaxation stops, often at its first step in the second functional, once it is predicted to gain under 4 meV more in the first or 8 meV in the second, and that gain is counted. One that runs out of steps may have up to 50 meV left. The size correction (after Kumagai and Oba) uses a static permittivity of 10.3 to 10.5 by axis. Of two sites it is on the one that is lowest at a charge of −1, by 0.09 eV in PBEsol. Its other charges were started only there, and on another site its levels may differ.", "Aligned by the mean electrostatic potential, HSE06's valence-band top lies 0.29 eV below r²SCAN+rVV10's, and its conduction-band bottom 0.23 eV above r²SCAN+rVV10's, whose gap is 1.25 eV with the supercell's settings. These values leave out spin–orbit coupling, which narrows the ground state's gap by 0.11 eV. Unless it is said below, a deep level stays put while those edges move, so its depth changes by that edge's shift.", "The level (0/−1) is shallow: no deeper state of its hole was found by a search that began in PBEsol, and a hydrogen-like model with a calculated band mass of 0.56 free-electron masses binds it by roughly 0.07 eV.", "At a charge of −1, it has 4 Se at 2.51 to 2.55 Å, where Zn had 4 Se at 2.46 Å.", "These energies put the crystal 27 meV per atom above its competing phases of other formulas, which is within the functional's error, so it is taken as level with them, which narrows the chemical potentials' range or fixes them.", "With the Fermi level less than 0.61 eV below the conduction-band bottom its energy is below zero, so it would form until it had pushed the Fermi level back.", "Another form of this crystal is 2 meV per atom lower, so this one may be unstable to a distortion that this supercell can't hold."]}, "run_times": {"this_property": ["Our DFT code, r²SCAN single point, 2 runs (7 atoms): 6 s (4×4×4 k-mesh) and 11 s (245 k-points) on 4 vCPUs (AMD EPYC).", "Our DFT code, r²SCAN single point with band energies, 3 runs (7 atoms): from 7 s (4×4×4 k-mesh, bands at 3 k-points) to 11 s (4×4×4 k-mesh, bands at 49 k-points) on 4 vCPUs (AMD EPYC), summing to 26 s.", "Our DFT code, HSE06 single point with band energies (7 atoms, 5×5×5 k-mesh, bands at 2 k-points): 86 s on 16 vCPUs (AMD EPYC).", "Our DFT code, r²SCAN DFPT Γ-point phonons, permittivity and Born charges with their ground state (7 atoms, 128 k-points, further k-points of its own for the field's response): 49 s on 16 vCPUs (AMD EPYC).", "pydefect, finite-size charge corrections, 8 runs: 2 to 3 s each on 4 vCPUs (AMD EPYC), summing to 18 s.", "Its runs, timed or not, include those on the perfect crystal, and any on an element, but not those behind its hull of competing phases."]}}